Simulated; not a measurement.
{"formula": "HfCu12", "space_group": "I4/mmm", "property": "Bader charges", "method": {"name": "r²SCAN, with Bader's analysis of the density", "program": "our DFT code", "known_error": "In our tests on over 100 crystals, our DFT code's and VASP's mean charges of an element differed by 0.01 e in the median, and by about 0.3 e at most, in perchlorates, where our DFT code's match a calculation with all the electrons."}, "notes": ["Sites are numbered by element in the order of the structure's list, and are given only where an element's atoms differ by 0.05 e or more.", "A Bader charge is not an oxidation state: in a salt it's usually smaller, and in an alloy it also counts how the atoms share the space.", "Our own script averages the atoms' charges, and gives any maximum of the density on a bond between two like atoms of a non-metal or metalloid to those atoms.", "Electrons between the atoms, as in an electride, count as an atom's unless the density has a maximum there.", "The values leave out spin–orbit coupling."], "values": {"mean_charges_e": {"Hf": 1.77, "Cu": -0.15}, "charges_of_unlike_sites_e": {"Cu1": -0.16, "Cu2": -0.07, "Cu3": -0.21}, "mean_basin_volumes_Å3": {"Hf": 14.5, "Cu": 12.3}}, "structure": {"cell": {"a": 8.286, "c": 4.705}, "sites": [["Hf", "2a", 0, 0, 0], ["Cu", "8f", 0.25, 0.25, 0.25], ["Cu", "8i", 0.3526, 0, 0], ["Cu", "8j", 0.2861, 0.5, 0]], "relaxed_in": "r²SCAN", "starting_structure": "a calculated one from the Alexandria database"}, "ground_state": {"method": "r²SCAN", "program": "our DFT code", "energy_above_hull_meV_per_atom": 65, "magnetic_order": "none"}, "run_times": {"this_property": ["Our DFT code, r²SCAN single point with Bader charges (13 atoms, 648 k-points): 98 s on 4 vCPUs (Intel Xeon)."]}}